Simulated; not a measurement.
{"formula": "RbKAsCl6", "space_group": "P312", "property": "magnetic ground state among collinear orders", "method": {"name": "r²SCAN+rVV10", "program": "dft", "known_error": "On insulators without a U in our tests, it told rightly whether a magnet has a net moment or is an antiferromagnet in 124 of 135, missed measured ordered moments by 0.4 μB on average, and gave an order to 9 of 22 that really have none. Its competing phases and elements may have used any of our builds. Put on one zero, their energies agreed within 0.13 meV per atom in nine of ten, but about one magnetic run in fifty ended in another state."}, "notes": ["The moments are spins alone, and a site's is that within a sphere whose radius is about 0.4 of its atom's shortest bond."], "caution": "Some of these results are doubtful; see the notes after them.", "structure": {"cell": {"a": 7.353, "c": 6.29}, "sites": [["Rb", "1a", 0, 0, 0], ["K", "1d", "1/3", "2/3", 0.5], ["As", "1f", "2/3", "1/3", 0.5], ["Cl", "6l", 0.4041, 0.0685, 0.7206]], "relaxed_in": "r²SCAN+rVV10", "starting_structure": "a calculated one from the Alexandria database"}, "values": {"magnetic_order": "antiferromagnetic", "kind_of_order_is_decided_in_this_method": false, "net_moment_μB_per_formula_unit": 0.0, "site_moments_μB": {"As": [0.18, -0.18], "Cl": [0.1, -0.1]}, "list_of_orders": [{"order": "the ground state's order (spins opposed in all of the As–As pairs at 6.29 Å and none at 7.35 Å)", "energy_meV_per_magnetic_atom": -0.4}, {"order": "spins opposed in all of the As–As pairs at 6.29 Å and 2/3 at 7.35 Å", "energy_meV_per_magnetic_atom": -0.2}, {"order": "spins opposed in none of the As–As pairs at 6.29 Å and 2/3 at 7.35 Å", "energy_meV_per_magnetic_atom": -0.2}, {"order": "parallel spins", "energy_meV_per_magnetic_atom": 0}]}, "ground_state": {"method": "r²SCAN+rVV10", "program": "dft", "energy_above_hull_meV_per_atom": 117}, "notes_on_the_results": {"notes": ["By their coarse meshes of k-points, the list's energies can be several meV off.", "The magnetic order is undecided, since the lowest states are too close to rank with confidence. One of them has a net moment of 1.0 μB per formula unit, and the values are for another. Spins are parallel out to 3.40 Å, and opposed in all of the Cl–Cl pairs at 4.00 Å and in all at 4.03 Å. The spins form (001) layers 1.4 to 3.5 Å apart, three up and three down. With its spins parallel, the net moment is 1.00 μB per formula unit, which counts the spin outside the spheres too.", "This is the lowest state found from five collinear starts. The list's distances and energies, per As or Cl atom, are from rougher runs with fewer k-points, on the structure relaxed from parallel spins. With the full k-points, and relaxed only where that promised a gain, this state lies 0.4 meV per As or Cl atom below parallel spins. Relaxing this order promised next to no gain, so its structure is the one to which the parallel start relaxed. The gap depends on the order: in r²SCAN+rVV10 and on the same k-points, another state, with a net moment of 1.0 μB per formula unit, has a gap that is 0.29 eV narrower. The list leaves out the state without moments, which lies at +13.9.", "In r²SCAN+rVV10, a gap as narrow as this crystal's is often half the real one, or less."]}}